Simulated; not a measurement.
{"formula": "MoO3", "space_group": "Pnma", "property": "point defect", "of": {"defect": "O vacancy", "site": ["O", "4c", 0.2256, 0.25, 0.0345]}, "method": {"name": "HSE06 supercell at one k-point, with the atoms relaxed from where r²SCAN+rVV10 left them after a search in PBEsol, and corrected for its size, with r²SCAN+rVV10's changes of energy in a larger supercell of 256 atoms", "program": "VASP 6.6.1, with our DFT code for the band gap and the permittivities, and pydefect 0.10.1 for the correction", "known_error": "Seven anion vacancies' levels were 0.5 eV from measured ones on average; those tests had no larger supercell and no relaxation in the hybrid."}, "notes": ["In such a compound of Mo, HSE06's gap may be too wide as well as too narrow, and the levels' depths err with it.", "The remaining notes are on the crystal's structure and ground state.", "A real form can lie above another if it is made at high pressure or temperature. DFT can also misrank two forms, as r²SCAN puts rutile above anatase, and hcp Co above bcc.", "The gap in r²SCAN+rVV10 is typically 20 to 30% too narrow, by our tests."], "caution": "Some of these results are doubtful; see the notes after them.", "values": {"host_band_gap_eV": 3.54, "stable_charges": [2, 1, 0], "further_charges_may_be_stable": true, "transition_levels": [{"charges": "+2/+1", "above_valence_band_eV": 2.09, "below_conduction_band_eV": 1.45}, {"charges": "+1/0", "above_valence_band_eV": 2.75, "below_conduction_band_eV": 0.79}], "capture_of_a_carrier": {"charge_before": 1, "captures": "hole", "zero_phonon_line_eV": 2.09, "relaxation_energy_eV": 0.53, "mean_phonon_energy_meV": 93, "huang_rhys_factor": 5.7, "classical_barrier_to_nonradiative_capture_eV": 1.14, "emission_peak_if_radiative_eV": 1.56, "emission_width_at_300_K_eV": 0.54}}, "structure": {"cell": {"a": 13.767, "b": 3.677, "c": 3.906}, "sites": [["Mo", "4c", 0.105, 0.25, 0.0779], ["O", "4c", 0.0889, 0.25, 0.5206], ["O", "4c", 0.2256, 0.25, 0.0345], ["O", "4c", 0.4338, 0.25, 0.4999]], "relaxed_in": "r²SCAN+rVV10", "starting_structure": "a measured one from the Crystallography Open Database"}, "ground_state": {"method": "r²SCAN+rVV10", "program": "our DFT code", "energy_above_hull_meV_per_atom": 24, "magnetic_order": "none"}, "notes_on_the_results": {"notes": ["Charges from +2 to 0 were calculated, in a supercell of 128 atoms whose images lie 10.7 Å apart. There, at one mean-value k-point, away from Γ, VASP relaxed 20 defect structures with PBEsol, and then, with r²SCAN+rVV10, the best at each charge that the defect held. A relaxation stops, often at its first step in the second functional, once it is predicted to gain under 4 meV more in the first or 8 meV in the second, and that gain is counted. One that runs out of steps may have up to 50 meV left. The size correction (after Kumagai and Oba) uses a static permittivity of 7 to 29 by axis. Each of three sites of O had its own search through the charges. The numbers here are for the site O2, on which the defect costs least in r²SCAN+rVV10, to within 0.1 eV, in mid-gap.", "VASP then relaxed the perfect cell and four of the defect's structures in HSE06, on the same lattice but without dispersion forces. The perfect cell's atoms moved by up to 0.06 Å, which gained 0.97 eV, and the defect's structures were given the same moves beforehand. The valence-band top is the perfect cell's highest level, moved by r²SCAN's step from its k-point to the true top. The gap of 3.54 eV is HSE06's by our DFT code on r²SCAN's structure, plus the 0.27 eV by which relaxing widened it at the cell's k-point.", "With r²SCAN+rVV10, VASP also relaxed the states that are stable or nearly so in a larger supercell, of 256 atoms whose images lie 15.6 Å apart, and corrected them likewise. That changed their energies by −0.10 eV at +2 and +0.07 eV at +1. HSE06 wasn't run in that cell, and its energies at those charges are given the same changes. A still larger cell might move a level by up to as much again, either way.", "As the Fermi level rises through the gap, the defect's charge goes from +2 to +1, then 0. (+2/+1) lies 2.09 eV above the valence-band top and 1.45 eV below the conduction-band bottom. (+1/0) lies 2.75 eV above the valence-band top and 0.79 eV below the conduction-band bottom. No negative state was found to be stable in the gap.", "Counting from the valence-band top, the study from r²SCAN+rVV10's energies, in HSE06's gap of 3.27 eV on r²SCAN's structure, has (+2/+1) at 1.82 eV; (+1/0) not settled. That study's energy at a charge of +1 isn't plain r²SCAN's, whose self-interaction tends to spread a carrier. The trapped electron's energy is taken from its orbital, as calculated in the same structure without that carrier. Not all of that study's levels are settled.", "At a charge of +2, one O atom nearby moves 2.4 Å, into the empty site (so that the vacancy is then on that atom's site), and then has 1 Mo at 1.64 Å. At a charge of +1, with one unpaired electron and 49% of the atoms' spin on one Mo, one O atom nearby moves 2.4 Å, into the empty site (so that the vacancy is then on that atom's site), and then has 1 Mo at 1.64 Å. At a charge of 0, one O atom nearby moves 2.4 Å, into the empty site (so that the vacancy is then on that atom's site), and then has 1 Mo at 1.64 Å.", "The defect's own relaxation in HSE06 gained 0.10 eV at +2, 0.13 eV at +1 and 0.14 eV at 0. With self-interaction taken out, the study in r²SCAN traps an electron 1.46 eV from the conduction-band bottom, at a charge of +1. Methods can differ by half an eV or more on such a carrier, even on one structure.", "At a charge of +1 the defect can capture a hole from the valence-band top, which frees 2.09 eV. The atoms then move, by 1.0 amu^½ Å in mass-weighted distance, and give 0.53 eV to phonons, so the emission peaks at 1.56 eV. Of that relaxation, 0.19 eV is the correction for the cell's size, mostly for the ions' polarisation beyond it. The motion and its forces are only those within the cell. By the forces that set off that motion, the phonons' mean energy is 93 meV, and so the Huang–Rhys factor is 5.7. That makes the band 0.52 eV wide at half its height in the cold, and 0.54 eV at 300 K. The two states' parabolas cross 1.1 eV up, which is the classical barrier to capture without light. Any error in HSE06's gap passes into these energies. Stiff modes rule the phonons' mean energy, so the Huang–Rhys factor is a lower bound. In our one test, HSE06 put the emission of C in GaN 0.6 eV too low.", "No run was made at a negative charge, since the search stops where PBEsol shows no level of the defect's own for more electrons, so such a state isn't ruled out.", "The levels on the other sites are only for information, and are from r²SCAN+rVV10's energies in the first supercell, counted from HSE06's valence-band top. On O1 it costs 0.03 eV more in mid-gap, and has (+2/+1) at 1.59 eV; (+1/0) not settled. On O3 it costs 0.04 eV more in mid-gap, and has (+2/+1) at 1.58 eV; (+1/0) not settled. Another site is within 0.1 eV of the cheapest somewhere in the gap, and its deepest level may differ from the reported site's by over 0.25 eV, so the real crystal may have both sites' levels. So a lower state on another site may have been missed.", "At a charge of +2, +1 and 0 the vacancy has moved from the site that is named to a neighbouring one, which may be of another kind. Only the nearest neighbours are listed, so longer bonds may be left out. An element's sites are numbered in the order in which the structure lists them.", "The remaining notes are on the crystal's structure and ground state.", "The crystal lies 24 meV per atom above another structure of this formula, in space group P2_1/c."]}, "run_times": {"this_property": ["Our DFT code, r²SCAN single point, 2 runs (16 atoms): 12 s (50 k-points) and 14 s (196 k-points) on 4 vCPUs (Intel Xeon).", "Our DFT code, r²SCAN single point with band energies, 3 runs (16 atoms): from 7 s (50 k-points, bands at 8 k-points) to 12 s (120 k-points, bands at 4 k-points) on 4 vCPUs, summing to 29 s.", "Our DFT code, HSE06 single point with band energies (16 atoms, 50 k-points, bands at 5 k-points): 41 s on 16 vCPUs (AMD EPYC).", "Our DFT code, r²SCAN DFPT Γ-point phonons, permittivity and Born charges with their ground state (16 atoms, 50 k-points, further k-points of its own for the field's response): 2.6 min on 4 vCPUs (Intel Xeon Platinum 8488C).", "pydefect, finite-size charge corrections, 41 runs: 2 to 6 s each on 4 vCPUs, summing to 2.2 min.", "Its runs, timed or not, include those on the perfect crystal, and the semilocal search for the defect's structures."]}}